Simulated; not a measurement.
{"formula": "CuNb2Se6", "space_group": "C2/m", "property": "one free layer's structure and bands, and the energy to peel it off the crystal", "method": {"name": "r²SCAN+rVV10", "program": "dft", "known_error": "In our tests its exfoliation energies lay within the wide scatter of measurements for three crystals and 35% under the one measurement for a fourth, and of gapless layers only graphene has been compared, whose work function it put 0.3 eV too low."}, "notes": ["The layer's values leave out spin–orbit coupling.", "The shortest contact between the crystal's layers is Se–Se.", "The layer was relaxed with about 14 Å of vacuum between its images, keeping its symmetry, and wasn't tested for distortions or unstable vibrations. Its cell is converged to about 0.3% by its stress, with any steps made between relaxations in fixed cells.", "The space group and the ground state are the bulk crystal's, as are the sizes of the errors in the later notes, though their warnings about the method hold for the layer too."], "structure": {"free_layer": {"layer_group_in_its_standard_setting": "c2/m11", "cell": {"a": 3.393, "b": 9.462, "gamma": 100.33}, "columns": ["element", "x", "y", "height_Å"], "atoms": [["Cu", 0.0, 0.0, 0.0], ["Nb", 0.353, 0.706, -0.476], ["Nb", 0.647, 0.294, 0.476], ["Se", 0.9241, 0.8482, -1.932], ["Se", 0.7564, 0.5128, -1.389], ["Se", 0.1043, 0.2087, -1.355], ["Se", 0.8957, 0.7913, 1.355], ["Se", 0.2436, 0.4872, 1.389], ["Se", 0.0759, 0.1518, 1.932]], "relaxed_in": "r²SCAN+rVV10"}, "bulk_crystal": {"cell": {"a": 12.651, "b": 3.394, "c": 10.545, "beta": 118.42}, "sites": [["Cu", "2a", 0, 0, 0], ["Nb", "4i", 0.3192, 0, 0.7118], ["Se", "4i", 0.0054, 0, 0.2286], ["Se", "4i", 0.2156, 0, 0.1254], ["Se", "4i", 0.3436, 0, 0.4658]], "relaxed_in": "r²SCAN+rVV10", "starting_structure": "a calculated one from the Alexandria database"}}, "values": {"exfoliation_energy_meV_per_Å2": 22.1, "exfoliation_energy_meV_per_atom": 78, "layer_band_gap_eV": 0.0, "layer_states_at_fermi_level_per_eV_per_atom": 0.51, "layer_work_function_eV": 5.24, "layer_magnetic_order": "none", "layer_thickness_between_outermost_nuclei_Å": 3.86, "layer_strain_when_freed_percent": {"least": -0.6, "greatest": 0.0}, "layer_spacing_in_the_crystal_Å": 6.26, "shortest_contact_between_layers_Å": 3.58}, "ground_state": {"method": "r²SCAN+rVV10", "program": "dft", "energy_above_hull_meV_per_atom": 57, "magnetic_order": "none"}, "run_times": {"this_property": ["r²SCAN+rVV10 single point, 11 runs (9 atoms): from 12 s (96 k-points, cell with vacuum) to 44 s (1,056 k-points) on 16 vCPUs (AMD EPYC), summing to 5.4 min.", "r²SCAN+rVV10 relaxation in a fixed cell, 4 runs (9 atoms, 96 k-points, cell with vacuum): from 15 s (6 steps) to 22 s (5 steps) on 16 vCPUs (AMD EPYC), summing to 74 s.", "r²SCAN+rVV10 single point with band energies (9 atoms, 96 k-points, bands at 114 k-points, cell with vacuum): 17 s on 16 vCPUs (AMD EPYC).", "Together these used 1.9 vCPU-hours."]}}